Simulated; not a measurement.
{"formula": "CuSn2", "space_group": "Pnma", "property": "optical response and colour of a metal", "method": {"name": "r²SCAN", "program": "dft", "known_error": "In our tests on 21 metals, its reflectance near 633 nm missed the measured one by 4 percentage points in the median, but by 19 to 28 in copper, TiN and AuAl₂, and in an earlier test by 38 in VN."}, "notes": ["The spectrum is that of independent particles, without local fields or spin–orbit coupling. The free electrons' damping isn't calculated, but taken as 0.1 eV. The transitions between bands are smeared by 0.1 eV, and their lifetimes, which would smooth peaks and dips, are left out.", "A reflectance is a flat surface's at normal incidence, and the colour is that of its mirror reflection in daylight. They and ε are means over polarisations. The film is free-standing and has that mean ε, and the sunlight is AM1.5G. The sphere is far smaller than the wavelength, and a value for a range is a mean over photon energy.", "r²SCAN puts the filled d bands of Cu too high, so any transitions from them begin too low, in a true metal by some tenths of an eV.", "The lowest plasmon is taken as the first energy at which ε₁ rises through zero with an ε₂ under 2, or under 5 if that zero is sharp. The strongest peak of energy loss can lie far higher. Over 8 eV ε₁ often grazes zero, so the plasmon can be many eV wide, and another zero could have counted. Its energy hasn't been tested against measurement.", "The remaining notes are on the crystal's structure and ground state.", "r²SCAN puts grey tin, the reference for Sn, about 0.1 eV per atom too far below white tin, the metal (against the real difference in Mehl et al., arXiv:2010.07168). So a metal's formation energy can be about 0.1 eV too high for each Sn atom, as our fit to measured intermetallics also finds, with a wide scatter. That changes its energy above the hull only where elemental Sn is a competing phase."], "caution": "The crystal's structure or ground state is in some doubt; see the notes after the results.", "values": {"unscreened_plasma_energy_of_free_electrons_eV": 6.63, "least_unscreened_plasma_energy_over_polarisations_eV": 6.15, "polarisation_of_plasmon_and_onset": "along a", "lowest_plasmon_eV": 13.65, "interband_onset_eV": null, "reflectance_percent": {"450 nm": 78, "550 nm": 81, "633 nm": 80, "650 nm": 81}, "permittivity_at_633_nm": {"ε1": -30, "ε2": 27}, "interband_ε2": {"0.5 eV": 152, "0.75 eV": 107, "1 eV": 83, "1.25 eV": 62, "1.5 eV": 45, "2 eV": 26, "3 eV": 11, "5 eV": 4.1}, "plasmonic_quality_−ε1/ε2_at_633_nm": 1.1, "colour_CIELAB": {"L*": 92, "a*": -1, "b*": 2, "C*": 2}, "sunlight_absorbed_by_an_opaque_piece_percent": 19, "daylight_through_a_10_nm_film_percent": 13, "width_of_hyperbolic_range_eV": 0.0, "absorption_of_a_small_sphere_in_water_um2_per_um3": {"400 to 700 nm": 7.4, "700 to 1350 nm": 1.8}, "mean_interband_ε2_from_800_to_2500_nm": 85}, "structure": {"cell": {"a": 5.364, "b": 4.116, "c": 11.614}, "sites": [["Cu", "4c", 0.1285, 0.25, 0.0293], ["Sn", "4c", 0.1223, 0.25, 0.4084], ["Sn", "4c", 0.3913, 0.25, 0.6855]], "relaxed_in": "r²SCAN", "starting_structure": "a calculated one from the Open Quantum Materials Database"}, "ground_state": {"method": "r²SCAN", "program": "dft", "energy_above_hull_meV_per_atom": 118, "magnetic_order": "none"}, "notes_on_the_results": {"notes": ["The free electrons' plasma energy is 6.63 eV (7.2 along a, 6.5 along b and 6.2 along c). The plasmon is given for light polarised along a, where the crystal conducts best. With the transitions between bands, the lowest plasmon lies at 13.65 eV, where that polarisation's ε₁ rises through zero and ε₂, with the free electrons' part, is 0.37.", "For light polarised along a, the ε₂ of the transitions between bands is already over 1 at 0.3 eV, the lowest energy that is looked at, so no onset is given. A clear window, in which it stays under 1 just above the plasmon, is looked for only where the plasmon lies under 5 eV.", "At 633 nm, depending on the polarisation, it reflects 86% along a, 76% along b and 79% along c, a contrast of 10 points.", "The absorption of a small sphere of it in water has no strong, clear peak between 0.5 and 5 eV, but rises to 83 μm² per μm³ by 5 eV. The sphere's plasmon needs ε₁ near −3.5 and a small ε₂.", "The remaining notes are on the crystal's structure and ground state.", "Another structure of this formula, one from Alexandria in space group R-3m, lies 25 meV per atom below the crystal."]}, "run_times": {"this_property": ["r²SCAN single point with independent-particle optics (12 atoms, 240 k-points, 120-point k-mesh for the optics, 171 bands, k·p interpolation between the k-points): 5.3 min on 4 vCPUs (Intel Xeon)."]}}